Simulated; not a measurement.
{"formula": "C8H11N3O4Zn", "space_group": "P-1", "property": "effective masses", "method": {"name": "r²SCAN+rVV10 without spin–orbit coupling or phonons, as the bare bands' conductivity masses, averaged over each edge's carriers at 300 K", "program": "The DFT code and BoltzTraP2 26.3.1"}, "notes": ["A carrier's mass is the harmonic mean over directions.", "The distance to the next band is the least at one k-point, among the states within 0.1 eV of the edge.", "A density-of-states mass gives the effective density of states at 300 K, and can lie under the conductivity mass where a band isn't parabolic.", "Values are capped at 50 mₑ. A heavier mass is only rough, and the interpolation's noise can make it far too light.", "Coordinates of k are in the reciprocal axes of the conventional cell.", "The remaining notes are on the crystal's structure and ground state.", "In a crystal of molecules, the gap in r²SCAN+rVV10 was typically 35 to 45% narrower than by G₀W₀ in our tests."], "structure": {"cell": {"a": 7.41, "b": 8.291, "c": 8.926, "alpha": 97.64, "beta": 107.62, "gamma": 102.46}, "sites": [["Zn", "2i", 0.0794, 0.0943, 0.3953], ["C", "2i", 0.0309, 0.7214, 0.3525], ["C", "2i", 0.0484, 0.5616, 0.2632], ["C", "2i", 0.2025, 0.2552, 0.1394], ["C", "2i", 0.3325, 0.0374, 0.7245], ["C", "2i", 0.4178, 0.6088, 0.6687], ["C", "2i", 0.4467, 0.2977, 0.3852], ["C", "2i", 0.4581, 0.9188, 0.164], ["C", "2i", 0.4879, 0.589, 0.8266], ["O", "2i", 0.0229, 0.285, 0.5271], ["O", "2i", 0.072, 0.8537, 0.2989], ["O", "2i", 0.1987, 0.9522, 0.7656], ["O", "2i", 0.3016, 0.0906, 0.5958], ["N", "2i", 0.0149, 0.1926, 0.0448], ["N", "2i", 0.2574, 0.2295, 0.2925], ["N", "2i", 0.3268, 0.3442, 0.0772], ["H", "2i", 0.0191, 0.8109, 0.0753], ["H", "2i", 0.0164, 0.4559, 0.32], ["H", "2i", 0.0524, 0.4672, 0.8609], ["H", "2i", 0.0844, 0.8747, 0.9142], ["H", "2i", 0.1967, 0.5823, 0.2574], ["H", "2i", 0.2662, 0.5527, 0.5927], ["H", "2i", 0.3576, 0.8956, 0.2307], ["H", "2i", 0.391, 0.5151, 0.8779], ["H", "2i", 0.4323, 1.0178, 0.098], ["H", "2i", 0.4307, 0.8034, 0.0757], ["H", "2i", 0.4853, 0.2725, 0.5054]], "relaxed_in": "r²SCAN+rVV10", "starting_structure": "a measured one from the Crystallography Open Database"}, "values": {"electron_mass_mₑ": 15, "electron_masses_by_direction_mₑ": {"at 19° from [011]": 8.3, "at 12° from a": 16, "at 19° from [01−1]": 50}, "electron_density_of_states_mass_mₑ": 9.2, "effective_density_of_conduction_states_at_300_K_per_cm3": 7e+20, "conduction_bottom_at": "zone-boundary point k = (0.5, −0.5, 0)", "distance_to_the_next_conduction_band_eV": 0.11, "hole_mass_mₑ": 6.3, "hole_masses_by_direction_mₑ": {"along [111]": 2.2, "at 9° from [1−11]": 42, "at 11° from [10−1]": "over 50"}, "hole_density_of_states_mass_mₑ": 9.6, "effective_density_of_valence_states_at_300_K_per_cm3": 7.5e+20, "valence_top_at": "zone-boundary point k = (0.5, −0.5, 0)", "distance_to_the_next_valence_band_eV": 0.05}, "ground_state": {"method": "r²SCAN+rVV10", "program": "dft", "energy_above_hull_meV_per_atom": 135, "magnetic_order": "none"}, "notes_on_the_results": {"notes": ["Holes, whose edge lies at the zone-boundary point k = (0.5, −0.5, 0): 2.24 mₑ along [111], 41.8 at 9° from [1−11] and 320 at 11° from [10−1], with a harmonic mean of 6.33. Their density-of-states mass, with all bands and valleys, is 9.62 mₑ. At the edge's own wavevector, the next band lies 0.15 eV lower. Among the states within 0.1 eV of the edge, that vertical distance falls to about 0.05 eV.", "The remaining notes are on the crystal's structure and ground state.", "Its volume ends 6% smaller than in the measured structure from which it began. The calculation leaves out thermal and zero-point expansion."], "on_the_method": {"known_error": "We have no test on crystals of molecules or on bands as narrow as its electrons' and holes', whose masses depend strongly on the functional, and whose real carriers often hop as small polarons."}}, "run_times": {"this_property": ["r²SCAN+rVV10 single point with band energies, 5 runs (54 atoms, 3×3×3 k-mesh): from 14 s (bands at 62 k-points) to 56 s (bands at 320 k-points) on 16 vCPUs, summing to 2.7 min.", "BoltzTraP2, band interpolation and Boltzmann transport (54 atoms, 6 bands, 411 irreducible k-points): 7 s on 4 vCPUs (AMD EPYC).", "Together these used 44 vCPU-minutes."]}}